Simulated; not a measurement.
{"formula": "FeNi3", "space_group": "Pm-3m", "property": "relaxed structure and formation energy", "method": {"name": "r²SCAN", "program": "dft", "known_error": "On magnetic metals in our tests, it missed measured formation enthalpies by 0.08 eV per atom and volumes by 2% on average."}, "notes": ["A learned potential took the relaxation's first steps, and DFT finished it. No distortion of lower symmetry was looked for, except any that an order of spins or orbitals brings, so the crystal may be unstable against one.", "The hull is built from a list of measured and predicted phases of these elements, in the same method. Most of those were relaxed by a learned potential and then loosely by DFT, which in a few left the potential's cell as it was.", "In our tests the cohesive energies of 22 transition metals missed by 0.4 eV per atom on average, and a compound carries its elements' errors in proportion.", "The states at the Fermi level are averaged over about 0.1 eV.", "The formation energy is relative to ferromagnetic bcc Fe and ferromagnetic fcc Ni.", "r²SCAN puts the magnetic metals Cr, Fe and Co too low in energy beside many of their compounds, so one that has been made can seem unstable, most of all where that element is among its competing phases. In our tests, the formation energies of CoSb, Co₂P, Zr₂Co, HfCo₂, FeGe, FeSi and Cr₃Si lay about 0.1 to 0.2 eV per atom above measured ones, but those of Pt's alloys with Cr or Fe (CrPt₃, FePt, FePt₃ and Fe₃Pt) lay about as far below.", "r²SCAN can give a metal moments that are too large, or that the real one lacks, and can choose the wrong order."], "structure": {"cell": {"a": 3.514}, "sites": [["Fe", "1a", 0, 0, 0], ["Ni", "3c", 0, 0.5, 0.5]], "relaxed_in": "r²SCAN", "before_relaxation": {"source": "a measured one from the Crystallography Open Database", "space_group": "Pm-3m", "cell": {"a": 3.545}, "sites": [["Fe", "1a", 0, 0, 0], ["Ni", "3c", 0, 0.5, 0.5]]}}, "values": {"formation_energy_eV_per_atom": -0.13, "energy_above_hull_meV_per_atom": 0, "cohesive_energy_eV_per_atom": 4.79, "band_gap_eV": 0.0, "states_at_fermi_level_per_eV_per_atom": 0.61, "unenhanced_sommerfeld_coefficient_mJ_per_K2_per_mol_of_atoms": 1.43, "density_g_per_cm3": 8.87, "volume_Å3_per_atom": 10.85, "magnetic_order": "ferromagnetic", "kind_of_order_is_decided_in_this_method": true, "net_moment_μB_per_formula_unit": 5.31, "dimensions_of_bonding": 3, "is_polar": false, "nearest_neighbours_Å": {"Fe–Ni": 2.48}, "neighbours": {"Fe": "12 Ni at 2.48 Å [cuboctahedron]", "Ni": "4 Fe at 2.48 Å and 8 Ni at 2.48 Å [cuboctahedron]"}, "shortest_distances_of_other_pairs_Å": {"Fe–Fe": 3.51}, "lowest_mixture_of_other_formulas": [{"formula": "Fe3Ni7", "space_group": "C2/m", "share_of_atoms": 0.625, "formation_energy_eV_per_atom": -0.11, "structure_is_from": "Alexandria"}, {"formula": "FeNi5", "space_group": "Cmmm", "share_of_atoms": 0.375, "formation_energy_eV_per_atom": -0.085, "structure_is_from": "Alexandria"}], "energy_above_that_mixture_meV_per_atom": -29}, "measured": ["Measured at an unlisted temperature: a = 3.545 Å (Ahmed and Bevan, Mineralogical Magazine, 1981; COD 9013941). The relaxed volume is 2.6% smaller.", "The measured magnetic order is ferromagnetic (quoted by Lavrentiev et al., arXiv:1404.0888, 2014).", "The measured ordered moment of its Ni atoms is 0.62 μB, reduced to 0 K (quoted by Wollan et al., Journal of the Physical Society of Japan, 1962).", "The measured temperature of disordering is 770 K (quoted by Lavrentiev et al., arXiv:1404.0888, 2014).", "A real order can be non-collinear, or repeat over a longer distance than any of the few arrangements that are calculated.", "An ordered moment that is measured by neutrons includes the orbital part, and in an antiferromagnet is lowered by zero-point fluctuations of the spins, while a calculated one is the spin within a sphere.", "Measured: saturation moment per atom 1.22 μB (single crystal, 300 K, atomically ordered, volume magnetization).", "Measured: saturation moment per atom 1.2 μB (Cu3Au type, ordered, approximate).", "Measured: volume 11.14 Å³/atom (diffraction)."], "notes_on_the_results": {"notes": ["Another structure of this formula, one from the Materials Project in space group I4/mmm, lies 32 meV per atom above the crystal.", "The relaxed crystal is itself among the listed phases, one from the Materials Project, and the Materials Project or the COD lists a sample in its space group."]}, "run_times": {"relaxation_and_ground_state": ["r²SCAN single point, 10 runs: from 2 s (4 atoms, 11×11×11 k-mesh, light settings) to 72 s (16 atoms, 256 k-points, spin-polarised, light settings) on 4 vCPUs (Intel Xeon), summing to 2.8 min.", "r²SCAN relaxation (4 atoms, 864 k-points, spin-polarised, 4 steps): 40 s on 4 vCPUs (Intel Xeon).", "r²SCAN relaxation, 3 runs (spin-polarised): from 23 s (8 atoms, 432 k-points, 5 steps) to 36 s (4 atoms, 5,324 k-points, 6 steps) on 16 vCPUs (Intel Xeon), summing to 87 s.", "r²SCAN single point with band energies (4 atoms, 5,324 k-points, bands at 176 k-points, spin-polarised): 38 s on 4 vCPUs (Intel Xeon).", "Together these used 39 vCPU-minutes."]}}